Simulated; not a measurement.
{"formula": "P2Te2O9", "space_group": "Cc", "property": "point defect", "of": {"defect": "Sn on Te's site", "site": ["Te", "4a", 0.0252, 0.4697, 0.0574]}, "method": {"name": "HSE06 supercell at one k-point, with the atoms held where r²SCAN left them after a search in PBEsol, and corrected for its size", "program": "VASP 6.6.1, with our DFT code for the band gap and the permittivities, and pydefect 0.10.1 for the correction", "known_error": "This sort of defect wasn't checked systematically, but donors' levels deeper than 0.1 eV were 0.3 eV from measured ones on average, and anion vacancies' 0.5 eV."}, "notes": ["Charges from 0 to −2 were calculated, in a supercell of 78 atoms whose images lie 10.6 Å apart. There, at one mean-value k-point, away from Γ, VASP relaxed nine defect structures with PBEsol, and then, with r²SCAN, the best at each charge that the defect held. A relaxation stops, often at its first step in the second functional, once it is predicted to gain under 4 meV more in the first or 8 meV in the second, and that gain is counted. One that runs out of steps may have up to 50 meV left. The size correction (after Kumagai and Oba) uses a static permittivity of 12.9 to 19.0 by axis. Of two sites it is on the one that is lowest at a charge of −2, by 0.32 eV in PBEsol. Its other charges were started only there, and on another site its levels may differ.", "Only the nearest neighbours are listed, so longer bonds may be left out.", "The remaining notes are on the crystal's structure and ground state.", "The gap in r²SCAN is typically 20 to 30% too narrow, by our tests.", "With spin–orbit coupling a gap in r²SCAN is usually too narrow, so it needn't be nearer the real one than the gap without."], "caution": "Some of these results are doubtful; see the notes after them.", "structure": {"cell": {"a": 5.373, "b": 13.675, "c": 9.606, "beta": 103.4}, "sites": [["P", "4a", 0, 0.0971, 0], ["P", "4a", 0.0588, 0.1832, 0.5913], ["Te", "4a", 0.0252, 0.4697, 0.0574], ["Te", "4a", 0.256, 0.2104, 0.2947], ["O", "4a", 0.0051, 0.2039, 0.9519], ["O", "4a", 0.0103, 0.1909, 0.4268], ["O", "4a", 0.0411, 0.2831, 0.6618], ["O", "4a", 0.0736, 0.0934, 0.1651], ["O", "4a", 0.1932, 0.0352, 0.9415], ["O", "4a", 0.2297, 0.4455, 0.4416], ["O", "4a", 0.3296, 0.1407, 0.6469], ["O", "4a", 0.3566, 0.3842, 0.1314], ["O", "4a", 0.4754, 0.1082, 0.3872]], "relaxed_in": "r²SCAN", "starting_structure": "a measured one from the Crystallography Open Database"}, "values": {"host_band_gap_eV": 5.07, "stable_charges": [0, -2], "further_charges_may_be_stable": true, "transition_levels": [{"charges": "0/-2", "above_valence_band_eV": 3.33, "below_conduction_band_eV": 1.74}]}, "ground_state": {"method": "r²SCAN", "program": "our DFT code", "energy_above_hull_meV_per_atom": 0, "magnetic_order": "none"}, "notes_on_the_results": {"notes": ["VASP then ran HSE06 on three of the defect's structures and on the perfect cell, with the atoms held. Those are the states that were stable in r²SCAN or might become so, and the hybrid hasn't tested any other charge. The valence-band top is the perfect cell's highest level, moved by r²SCAN's step from its k-point to the true top, and the gap of 5.1 eV is HSE06's by our DFT code. These values leave out spin–orbit coupling, which narrows the ground state's gap by 0.14 eV.", "As the Fermi level rises through the gap, the defect's charge goes from 0 to −2. (0/−2) lies 3.33 eV above the valence-band top and 1.74 eV below the conduction-band bottom. It takes more than one electron at once, but there the charge −1 lies 0.03 eV higher, so near that a negative U isn't shown. No positive state was found to be stable in the gap.", "Counting from the valence-band top, the study from r²SCAN's energies, in the same gap, has (0/−1) at 3.21 eV; (−1/−2) at 3.27 eV.", "At a charge of −2, it has 5 O at 2.19 to 2.41 Å, where Te had 5 O at 1.92 to 2.13 Å, and lies 0.3 Å off the site. At a charge of 0, it has 5 O at 1.95 to 2.04 Å, where Te had 5 O at 1.92 to 2.13 Å, and lies 0.3 Å off the site.", "No run was made at a positive charge, since the search stops where PBEsol shows no level of the defect's own for more holes, so such a state isn't ruled out.", "HSE06 often makes so wide a gap too narrow, by a few tenths of an eV or, in the widest, by over 2 eV, so levels may lie further from one edge or both than is given, and one just inside the true gap may be missed."]}, "run_times": {"this_property": ["Our DFT code, r²SCAN single point (26 atoms, 30 k-points): 17 s on 4 vCPUs (AMD EPYC).", "Our DFT code, HSE06 single point with band energies (26 atoms, 20 k-points, bands at 2 k-points): 90 s on 16 vCPUs (AMD EPYC).", "Our DFT code, r²SCAN single point with band energies (26 atoms, 75 k-points, bands at 4 k-points): 15 s on 16 vCPUs (AMD EPYC).", "Our DFT code, r²SCAN DFPT Γ-point phonons, permittivity and Born charges with their ground state (26 atoms, 30 k-points, further k-points of its own for the field's response): 74 s on 16 vCPUs (AMD EPYC).", "pydefect, finite-size charge corrections, 10 runs: 2 to 3 s each on 4 vCPUs, summing to 23 s.", "Its runs, timed or not, include those on the perfect crystal, and the semilocal search for the defect's structures."]}}